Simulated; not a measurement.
{"formula": "NaRhZrO4", "space_group": "Imma", "property": "point defect", "of": {"defect": "Rh vacancy"}, "method": {"name": "HSE06 supercell at one k-point, with the atoms held where r²SCAN left them after a search in PBEsol, and corrected for its size", "program": "VASP 6.6.1, with our DFT code for the band gap and the permittivities, and pydefect 0.10.1 for the correction", "known_error": "This sort of defect wasn't checked systematically, but donors' levels deeper than 0.1 eV were 0.3 eV from measured ones on average, and anion vacancies' 0.5 eV; it binds localised holes less deeply than our study in r²SCAN, by up to 2 eV in the widest gaps."}, "notes": ["Charges from +1 to −3 were calculated, in a supercell of 84 atoms whose images lie 10.7 Å apart. There, at one mean-value k-point, away from Γ, VASP relaxed 28 defect structures with PBEsol, and then, with r²SCAN, the best at each charge that the defect held. A relaxation stops, often at its first step in the second functional, once it is predicted to gain under 4 meV more in the first or 8 meV in the second, and that gain is counted. One that runs out of steps may have up to 50 meV left. The size correction (after Kumagai and Oba) uses a static permittivity of 17 to 20 by axis.", "In such a compound of Rh, HSE06's gap may be too wide as well as too narrow, and the levels' depths err with it.", "The remaining notes are on the crystal's structure and ground state.", "In our tests on compounds of Rh, Ir, Pd, Pt or Au with oxygen or a halogen, the gap in r²SCAN was typically 30 to 50% narrower than HSE06's, which may itself be too wide."], "caution": "Some of these results are doubtful; see the notes after them.", "structure": {"cell": {"a": 6.469, "b": 6.528, "c": 8.451}, "sites": [["Na", "4e", 0, 0.25, 0.6178], ["Rh", "4c", 0.25, 0.25, 0.25], ["Zr", "4a", 0, 0, 0], ["O", "8h", 0, 0.0485, 0.2469], ["O", "8i", 0.2067, 0.25, 0.0043]], "relaxed_in": "r²SCAN", "starting_structure": "a calculated one from the Alexandria database"}, "values": {"host_band_gap_eV": 3.08, "stable_charges": null, "transition_levels": [{"charges": "0/-1", "above_valence_band_eV": null, "below_conduction_band_eV": null}, {"charges": "-1/-2", "above_valence_band_eV": null, "below_conduction_band_eV": null}, {"charges": "-2/-3", "above_valence_band_eV": 1.27, "below_conduction_band_eV": 1.81}]}, "ground_state": {"method": "r²SCAN", "program": "our DFT code", "energy_above_hull_meV_per_atom": 107, "magnetic_order": "none"}, "notes_on_the_results": {"notes": ["VASP then ran HSE06 on two of the defect's structures and on the perfect cell, with the atoms held. Those are the states that were stable in r²SCAN or might become so, and the hybrid hasn't tested any other charge. The valence-band top is the perfect cell's highest level, moved by r²SCAN's step from its k-point to the true top, and the gap of 3.1 eV is HSE06's by our DFT code.", "As the Fermi level rises through the gap, the defect's charge seems to go from 0 to −1, then −2, then −3. (0/−1) isn't settled: at a charge of 0, a further hole may well be held like the one before it, but this method can't show by how much. (−1/−2) isn't settled: at a charge of −1, a further hole may well be held like the one before it, but this method can't show by how much. (−2/−3) lies 1.27 eV above the valence-band top and 1.81 eV below the conduction-band bottom. It isn't known whether the defect can turn positive.", "Counting from the valence-band top, the study from r²SCAN's energies, in the same gap, has (0/−1) not settled; (−1/−2) not settled; (−2/−3) at 1.25 eV. That study's energy at a charge of −2 isn't plain r²SCAN's, whose self-interaction tends to spread a carrier. The trapped hole's energy is taken from its orbital, as calculated in the same structure without that carrier. Not all of that study's levels are settled.", "At a charge of −3, its 6 nearest O (at first 2.09 Å away) move about 0.4 Å outwards. At a charge of −2, with one unpaired electron and 65% of the atoms' spin on one Rh, its 6 nearest O (at first 2.09 Å away) move about 0.4 Å outwards.", "With self-interaction taken out, the study in r²SCAN traps a hole 1.25 eV from the valence-band top, at a charge of −2. Methods can differ by half an eV or more on such a carrier, even on one structure.", "At a charge of +1 at least one starting structure didn't settle, or rearranged the whole cell, and is left out. At a charge of −1 or above, the vacancy's holes can bond the anions around it in many ways. So further starting structures brought those anions together, or moved one towards the empty site. The most promising new structures, if any, were also relaxed in r²SCAN, and count where it finds them clearly lower. A still lower one isn't ruled out.", "The study in r²SCAN has these doubts, which the hybrid hasn't tested. With the Fermi level at the valence-band top, Zr on Rh's site and a distant vacancy of Zr together cost 1.7 eV less, so there this vacancy may turn into such a pair."]}, "run_times": {"this_property": ["Our DFT code, r²SCAN single point (14 atoms, 4×4×4 k-mesh): 6 s on 4 vCPUs (Intel Xeon).", "Our DFT code, HSE06 single point with band energies (14 atoms, 4×4×4 k-mesh, bands at 4 k-points): 80 s on 16 vCPUs (Intel Xeon).", "Our DFT code, r²SCAN single point with band energies (14 atoms, 5×5×5 k-mesh, bands at 4 k-points): 10 s on 4 vCPUs (Intel Xeon).", "Our DFT code, r²SCAN DFPT Γ-point phonons, permittivity and Born charges with their ground state (14 atoms, 96 k-points, further k-points of its own for the field's response): 65 s on 16 vCPUs (Intel Xeon).", "pydefect, finite-size charge corrections, 37 runs: 2 to 5 s each on 4 vCPUs (AMD EPYC), summing to 1.7 min.", "Its runs, timed or not, include those on the perfect crystal, and the semilocal search for the defect's structures."]}}